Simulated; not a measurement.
{"formula": "Ca4AsPO", "space_group": "I4mm", "property": "point defect", "of": {"defect": "Co on Ca's site", "site": ["Ca", "4b", 0, 0.5, 0.1679]}, "method": {"name": "r²SCAN supercell at one k-point, searched from several starting structures in PBEsol, corrected for its size, and set against HSE06's band edges", "program": "VASP 6.6.1, with our DFT code for the band edges and the permittivity, and pydefect 0.10.1 for the correction", "known_error": "Twenty-nine levels of Ti to Cu, nearly all in tetrahedral semiconductors, were 0.2 eV from measured ones on average, but both in gaps of over 3.5 eV were 0.8 too high; formation energies were 0.5 eV off for Schottky and Frenkel pairs, nearly all in halides, and a like calculation of neutral oxygen vacancies was 0.8 eV off."}, "notes": ["O₂ is taken as no richer than at 1000 K and 1 bar, and all else is at 0 K.", "The remaining notes are on the crystal's structure and ground state.", "The gap in r²SCAN is typically 20 to 30% too narrow, by our tests."], "caution": "Some of these results are doubtful; see the notes after them.", "structure": {"cell": {"a": 4.508, "c": 15.245}, "sites": [["Ca", "2a", 0, 0, 0], ["Ca", "2a", 0, 0, 0.3455], ["Ca", "4b", 0, 0.5, 0.1679], ["As", "2a", 0, 0, 0.8071], ["P", "2a", 0, 0, 0.5342], ["O", "2a", 0, 0, 0.164]], "relaxed_in": "r²SCAN", "starting_structure": "a calculated one from the Alexandria database"}, "values": {"host_band_gap_eV": 2.03, "stable_charges": [0, -1], "further_charges_may_be_stable": true, "transition_levels": [{"charges": "0/-1", "above_valence_band_eV": 0.98, "below_conduction_band_eV": 1.05}], "formation_energy_with_fermi_level_at_valence_band_top_eV": {"+2": 2.56, "+1": 2.39, "0": 2.16, "-1": 3.14, "-2": 5.58, "-3": 8.08}, "formation_energy_with_fermi_level_in_mid_gap_eV": 2.13, "growth_for_these_energies": {"favours_the_defect": "most", "chemical_potentials_from_elements_at_0_K_eV": {"Co": -0.04, "Ca": -1.35}, "in_equilibrium_with": ["solid Ca₄P₂O from the Materials Project", "solid CaO from the Materials Project", "solid CaCo₂P₂ from the Materials Project"]}, "unpaired_electrons": {"0": 3, "-1": 2}, "capture_of_a_carrier": {"charge_before": 0, "captures": "electron", "zero_phonon_line_eV": 1.05, "relaxation_energy_eV": 0.49, "mean_phonon_energy_meV": 38, "huang_rhys_factor": 12.8, "classical_barrier_to_nonradiative_capture_eV": 0.16, "emission_peak_if_radiative_eV": 0.56, "emission_width_at_300_K_eV": 0.41}}, "ground_state": {"method": "r²SCAN", "program": "our DFT code", "energy_above_hull_meV_per_atom": 1, "magnetic_order": "none"}, "notes_on_the_results": {"notes": ["Charges from +3 to −3 were calculated, in a supercell of 49 atoms whose images lie 10.1 Å apart. There, at one mean-value k-point, away from Γ, VASP relaxed 42 defect structures with PBEsol, and then, with r²SCAN, the best at each charge that the defect held. A relaxation stops, often at its first step in the second functional, once it is predicted to gain under 4 meV more in the first or 8 meV in the second, and that gain is counted. One that runs out of steps may have up to 50 meV left. The size correction (after Kumagai and Oba) uses a static permittivity of 21 to 24 by axis. Of three sites it is on the one that is lowest at a charge of +1, by 0.62 and 1.04 eV in PBEsol. Its other charges were started only there, and on another site its levels may differ.", "Aligned by the mean electrostatic potential, HSE06's valence-band top lies 0.26 eV below r²SCAN's, and its conduction-band bottom 0.14 eV above r²SCAN's, whose gap is 1.63 eV with the supercell's settings. Unless it is said below, a deep level stays put while those edges move, so its depth changes by that edge's shift.", "No positive state was found to be stable in the gap (though the crossing (+1/0) lies only 0.23 eV inside the valence band).", "At a charge of 0, with three unpaired electrons and 90% of the atoms' spin on one Co, it has 2 O at 2.11 Å and 2 P at 2.56 to 2.59 Å, where Ca had 2 O at 2.26 Å, 2 P at 3.04 Å and 2 As at 3.10 Å (of which 2 As are now 3.60 Å away), and lies 0.6 Å off the site. At a charge of −1, with two unpaired electrons and 96% of the atoms' spin on one Co, it has 2 O at 2.21 Å and 2 P at 2.67 Å, where Ca had 2 O at 2.26 Å, 2 P at 3.04 Å and 2 As at 3.10 Å (of which 2 As are now 3.61 Å away), and lies 0.6 Å off the site.", "At a charge of 0 the defect can capture an electron from the conduction-band bottom, which frees 1.05 eV. The atoms then move, by 2.1 amu^½ Å in mass-weighted distance, and give 0.49 eV to phonons, so the emission peaks at 0.56 eV. Of that relaxation, 0.19 eV is the correction for the cell's size, mostly for the ions' polarisation beyond it. The motion and its forces are only those within the cell. By the forces that set off that motion, the phonons' mean energy is 38 meV, and so the Huang–Rhys factor is 13. That makes the band 0.32 eV wide at half its height in the cold, and 0.41 eV at 300 K. The two states' parabolas cross 0.16 eV up, which is the classical barrier to capture without light. Any error in HSE06's gap passes into these energies. Stiff modes rule the phonons' mean energy, so the Huang–Rhys factor is a lower bound. This isn't the light of a transition within Co's own d or f shells, which wasn't calculated. In our tests in GaN, this method's emission peaks were 0.15 to 0.9 eV too low.", "Where Co has a partly filled d or f shell, its levels are less sure, since r²SCAN misplaces such a shell. At a charge of +2 a state with three unpaired electrons lay lowest in PBEsol, but had some of its charge in a band. So the one that was kept, with five unpaired electrons, may be an excited state, and that charge more stable than it seems. At a charge of +1 the defect misses being stable only because an empty level with a wide orbital is taken to move with the valence-band top. If that level is really the defect's own, the defect may turn positive in the gap after all.", "With the Fermi level at the valence-band top, the formation energy is 3.16 eV at a charge of +3. By these runs that charge is never stable, and in a larger cell the defect may not keep it.", "At a charge of +2 and +1, where it isn't stable, the last carriers may be the band's own, which only so small a cell holds near the defect. Only the nearest neighbours are listed, so longer bonds may be left out."]}, "run_times": {"this_property": ["Our DFT code, r²SCAN single point (7 atoms, 75 k-points): 5 s on 4 vCPUs (Intel Xeon).", "Our DFT code, HSE06 single point with band energies (7 atoms, 75 k-points, bands at 1 k-point): 16 s on 16 vCPUs (AMD EPYC).", "Our DFT code, r²SCAN single point with band energies (7 atoms, 147 k-points, bands at 4 k-points): 6 s on 4 vCPUs (Intel Xeon).", "Our DFT code, r²SCAN DFPT Γ-point phonons, permittivity and Born charges with their ground state (7 atoms, 100 k-points, 600-point k-mesh for the density and further k-points of its own for the field's response): 45 s on 16 vCPUs (Intel Xeon).", "pydefect, finite-size charge corrections, 48 runs: 2 to 4 s each on 4 vCPUs, summing to 1.7 min.", "Its runs, timed or not, include those on the perfect crystal, and any on an element, but not those behind its hull of competing phases."]}}